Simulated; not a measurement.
{"formula": "Cu2MnSnSe4", "space_group": "I-42m", "property": "vacancy", "of": {"defect": "Sn vacancy", "ends_as": "Mn on Sn's site beside a vacancy of Mn", "charge": 0}, "method": {"name": "r²SCAN supercell, relaxed in a fixed cell", "program": "dft", "known_error": "In 25 pure metals the vacancy's energy was 0.3 eV from the measured one on average and up to 1.1 eV off, and five vacancies other than O's in compounds with a gap were 0.2 to 1.1 eV too low; no alloy or metallic compound was checked, and of magnetic compounds only two oxides, whose O vacancies were 0.3 and 0.9 eV too high."}, "notes": ["It is in an antiferromagnetic supercell of 64 atoms that repeats every 11.5 Å.", "In the compound the chemical potential of Sn is at most its element's, and wherever it is lower, the vacancy costs less by as much.", "This functional tends to spread holes that may really be localised, with a distortion and a deep level, and no starting structure was made to localise a single one.", "Only the neutral defect was calculated, though in a crystal with a gap a charged one may cost less.", "The values leave out spin–orbit coupling.", "The remaining notes are on the crystal's structure and ground state.", "r²SCAN can choose the wrong magnetic order, or give one to a crystal that really has none."], "caution": "Some of these results are doubtful; see the notes after them.", "values": {"formation_energy_with_its_atom_put_in_its_element_eV": 1.79, "the_same_with_no_atom_moved_eV": 3.24, "element_as": "grey Sn (space group Fd-3m)", "change_of_net_moment_muB": null}, "structure": {"cell": {"a": 5.764, "c": 11.408}, "sites": [["Cu", "4d", 0, 0.5, 0.25], ["Mn", "2a", 0, 0, 0], ["Sn", "2b", 0, 0, 0.5], ["Se", "8i", 0.2468, 0.2468, 0.1362]], "relaxed_in": "r²SCAN", "starting_structure": "a calculated one from the Materials Project"}, "ground_state": {"method": "r²SCAN", "program": "dft", "energy_above_hull_meV_per_atom": 12, "magnetic_order": "antiferromagnetic"}, "notes_on_the_results": {"notes": ["Relaxing moves the nearest atoms: 4 Se by 0.11 Å inwards on average. One Mn atom moves into the empty site and leaves its own, so the defect is an antisite beside a vacancy of Mn. The distances that shorten by 0.4 Å or more, to under 3.6 Å, are 1 Mn–Se from 6.33 to 2.49 Å and 2 Mn–Se from 4.83 to 2.50 Å.", "It has a net moment of 7.37 μB. This cell's electrons don't divide between the spins in whole numbers, as a lone defect's would, so its moment is unsure. The crystal's gap in r²SCAN is 0.16 eV, and the vacancy leaves 3.0 holes in the valence band or near it. Electrons or holes crowd the band of so small a cell, and an estimate of that, 0.21 eV, has been taken off the energy. Even so, the vacancy's energy can lie 0.5 eV from a lone one's.", "A learned potential (PET-OMat) gave DFT its first guess, and found no other low minimum by pushing the atoms around this vacancy. Two further starting structures for DFT had a new bond between two of the vacancy's anions. Those gave no clearly lower form. The potential also relaxed nearby atoms of other elements into the empty site. Only its lowest result was a further starting structure for DFT, with one Mn moved in from 4.1 Å away. That led to the lowest form. No run began with a new bond between the anions around the site that the Mn left, which might lower the form with the moved Mn. A form with the site still empty could persist behind a barrier, which wasn't calculated. Such a search can miss a still lower form. Also relaxed: the same site from its first guess, 1.00 eV higher (its largest move is Cu's 0.16 Å); the same site from a starting structure with bonded anions, 1.53 eV higher (its largest move is Se's 0.89 Å and its shortest new contact is Se–Se at 2.50 Å). Part of that comparison is only on the relaxation's coarser k-points.", "The remaining notes are on the crystal's structure and ground state.", "The ground state's band edges weren't searched for again with spin–orbit coupling, so its gap with that may be too wide.", "Calculated moments can open a gap as narrow as this crystal's in one that is really a metal, as r²SCAN's do in TaSe₂, though a real gap may also be wider."]}, "run_times": {"this_property": ["The learned potential PET-OMat, relaxations of a supercell with a vacancy (63 atoms, 1 defect position): 34 s on 16 vCPUs (AMD EPYC).", "r²SCAN relaxation in a fixed cell, 3 runs (63 atoms, 6 k-points, spin-polarised): from 2.6 min (5 steps) to 3.8 min (8 steps) on 16 vCPUs (Intel Xeon), summing to 9.6 min.", "r²SCAN single point, 6 runs (spin-polarised): from 34 s (63 atoms, 6 k-points) to 7.3 min (63 atoms, 36 k-points) on 16 vCPUs, summing to 11 min.", "r²SCAN single point (16 atoms, 24 k-points, spin-polarised): 80 s on 4 vCPUs (Intel Xeon).", "r²SCAN relaxation in a fixed cell, 3 runs (6 k-points, spin-polarised): from 1.9 min (63 atoms, 4 steps) to 7.3 min (63 atoms, 5 steps) on 16 vCPUs (Intel Xeon), summing to 11 min.", "r²SCAN single point, 3 runs (63 atoms, 6 k-points, spin-polarised): 5.2 to 18 min each on 4 vCPUs (Intel Xeon), summing to 35 min.", "r²SCAN single point (63 atoms, 36 k-points, spin-polarised): 5.7 min on 16 vCPUs (Intel Xeon).", "Together these used 13 vCPU-hours.", "Its runs, timed or not, include those on the perfect crystal, but not any shared ones behind its element's energy.", "Besides those, the learned potential PET-OMat, relaxations with an atom of another element moved into the empty site: 3 min on 16 vCPUs (Intel Xeon), for 64 vacancies at once."]}}